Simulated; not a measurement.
{"formula": "VMnB4", "space_group": "I-4m2", "property": "plasma frequency and Fermi velocity", "method": {"name": "r²SCAN", "program": "The DFT code and BoltzTraP2 26.3.1", "known_error": "In our tests on 28 metals, its plasma frequencies missed the measured ones by 13% in the median and were mostly too high, most of all in the magnets Fe and FeSn, at 1.7 and 2.6 times the measured."}, "notes": ["BoltzTraP2 interpolated the bands from 614 irreducible k-points. The sums over the Fermi surface are at 300 K, without spin–orbit coupling, averaged over magnetic domains. The plasma frequency is Drude's, unscreened. All electrons are taken to have one mean free path λ, which isn't calculated. Correlations that make electrons heavier are left out.", "These are the figures of the magnetic order that is given, and can change much with that order.", "The remaining notes are on the crystal's structure and ground state.", "r²SCAN can give a metal moments that are too large, or that the real one lacks, and can choose the wrong order."], "caution": "The crystal's structure or ground state is in some doubt; see the notes after the results.", "structure": {"cell": {"a": 2.998, "c": 10.453}, "sites": [["V", "2a", 0, 0, 0], ["Mn", "2c", 0, 0.5, 0.25], ["B", "4e", 0, 0, 0.4174], ["B", "4f", 0, 0.5, 0.6665]], "relaxed_in": "r²SCAN", "starting_structure": "a calculated one from the Alexandria database"}, "values": {"plasma_frequency_eV": 2.73, "rms_fermi_velocity_1e5_m_per_s": 2.36, "resistivity_times_mean_free_path_1e-16_ohm_m2": 16.7, "lowest_plasma_frequency_eV": 2.01, "highest_plasma_frequency_eV": 3.03, "resistivity_times_mean_free_path_along_best_axis_1e-16_ohm_m2": 13.9, "resistivity_times_mean_free_path_along_worst_axis_1e-16_ohm_m2": 28.4}, "ground_state": {"method": "r²SCAN", "program": "dft", "energy_above_hull_meV_per_atom": 72, "magnetic_order": "antiferromagnetic"}, "notes_on_the_results": {"notes": ["The plasma frequency is 3.03 eV in the ab plane and 2.01 along c, with a root mean square of 2.73. On their own k-mesh, these sums have 0.40 states per eV and atom at the Fermi level.", "The resistivity times λ is 13.9 × 10⁻¹⁶ Ω m² in the ab plane and 28.4 along c, with a harmonic mean of 16.7.", "The remaining notes are on the crystal's structure and ground state.", "Another structure of this formula, one from OQMD in space group P6/mmm, lies 48 meV per atom below the crystal.", "A non-collinear magnetic order, of which none was calculated, is likely to be lower.", "In its magnetic order, a distortion shifts atoms by up to 0.03 Å, which is averaged out in the structure that is given."]}, "run_times": {"this_property": ["r²SCAN single point with band energies, 3 runs (12 atoms, 972 k-points, spin-polarised): from 30 s (bands at 257 k-points) to 47 s (bands at 614 k-points) on 16 vCPUs (Intel Xeon), summing to 2.0 min.", "BoltzTraP2, band interpolation and Boltzmann transport, 2 runs (12 atoms, 8 bands): 5 s (257 irreducible k-points) and 5 s (614 irreducible k-points) on 4 vCPUs (Intel Xeon).", "Together these used 33 vCPU-minutes."]}}